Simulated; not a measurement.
{"formula": "CsVF4", "space_group": "P2/c", "property": "surface energy and band edges", "of": {"face": "(1 0 -1)", "terminations": ["half a plane of Cs2F2, with 3 F at 1.66 Å beneath it as cut", "half a plane of Cs2F2, with 3 F at 1.66 Å beneath it as cut"]}, "method": {"name": "r²SCAN+U (U = 1 eV on V) on a slab", "program": "dft", "known_error": "Magnets with a gap are untested, and on ten faces of other crystals ionisation energies were on average 0.8 eV too low in r²SCAN and 0.4 eV off in HSE06, and up to 1.7 and 1.1 too low. No slab in those tests had a U."}, "notes": ["The slab was started in the crystal's magnetic order, and no other was tried at the face.", "The band edges are the crystal's own, and leave out the face's states in the gap, which either side may hold.", "The moments are sizes, for each element's outermost atoms, however deep those lie. Each is within a sphere whose radius is about 0.4 of its atom's shortest bond, so a change in that bond at the face changes the value by that alone.", "The cut leaves half of one plane on each side, and a face that ends in a whole plane can have very different values.", "The cut breaks 21.5 Cs–F (3.04 to 3.50 Å) and 3.9 V–F (2.02 Å) bonds per nm², for the two new faces together.", "The slab's two sides end in the same planes, but their atoms may lie differently, so its energy and stress are their means, and any pair of numbers has one for each.", "The slab is bare and stoichiometric. A learned potential (PET-OMat) chose its cut and starting positions, from which r²SCAN+U relaxed it, with its middle held. A reconstruction may have been missed.", "The remaining notes are on the crystal's structure and ground state.", "In our tests on five chlorides and bromides, the gap in r²SCAN with a U was up to 1.5 eV too narrow. We have tested no fluoride, whose gap may be several eV too narrow.", "r²SCAN+U can choose the wrong magnetic order, or give one to a crystal that really has none.", "With a U, an order of the d orbitals can distort a crystal far more than it really does."], "caution": "Some of these results are doubtful; see the notes after them.", "structure": {"cell": {"a": 7.757, "b": 6.568, "c": 10.971, "beta": 134.73}, "sites": [["Cs", "2e", 0, 0.4513, 0.25], ["Cs", "2f", 0.5, 0.5194, 0.25], ["V", "2a", 0, 0, 0], ["V", "2d", 0.5, 0, 0], ["F", "4g", 0.014, 0.2845, 0.9848], ["F", "4g", 0.2066, 0.0284, 0.2451], ["F", "4g", 0.2952, 0.0439, 0.5402], ["F", "4g", 0.4552, 0.2841, 0.987]], "relaxed_in": "r²SCAN+U (U = 1 eV on V)", "starting_structure": "a calculated one from the Materials Project", "slab": {"atoms": 144, "thickness_A": 23.3, "surface_cell": {"a": 7.79, "b": 13.14, "gamma": 90.0}}}, "values": {"mean_surface_energy_J_per_m2": 0.48, "ionisation_energy_eV": [4.21, 4.66], "electron_affinity_eV": [2.35, 2.8], "filled_surface_states_above_valence_top_eV": 0.68, "empty_surface_states_below_conduction_bottom_eV": 0.26, "mean_tensile_surface_stress_averaged_over_directions_N_per_m": 0.2, "outer_atoms_move_out_from_slab_middle_A": [{"Cs": -0.14, "F": -0.08}, {"F": -0.15, "Cs": 0.0}], "moment_within_spheres_of_topmost_atoms_μB": [{"V": 1.48}, {"V": 1.48}], "their_moment_within_spheres_in_the_crystal_μB": [{"V": 1.5}, {"V": 1.5}]}, "ground_state": {"method": "r²SCAN+U", "program": "dft", "energy_above_hull_meV_per_atom": 0, "magnetic_order": "antiferromagnetic", "kind_of_order_is_decided_in_this_method": false}, "notes_on_the_results": {"notes": ["A calculation of the band edges in HSE06 failed.", "In the slab's middle, the orbitals that have a U started from the crystal's own filling. Near its faces they went on from a thinner slab's, which had started from that too. The free atoms were slightly shaken. Some or all of the outer V ions ended in another filling than the crystal's. The outer ions' other fillings weren't searched, and one may lie lower.", "Another cut of this face gives 0.52 J/m², as the mean of its two sides.", "The remaining notes are on the crystal's structure and ground state.", "The crystal's structure is within 0.1 Å of space group Pmmn.", "The crystal's relaxation began in space group Pmmn with 24 atoms in the primitive cell, and didn't keep that symmetry.", "The magnetic order is undecided, since the lowest states are too close to rank with confidence."]}, "run_times": {"this_property": ["The learned potential PET-OMat, first guess at the structure, which DFT may not use (48 atoms): 13 s on 4 vCPUs (AMD EPYC).", "The learned potential PET-OMat, screening and relaxations of candidate slabs, 4 runs: from 4.5 min (at most 96 atoms, 1 face) to 18 min (at most 200 atoms, 7 faces) on 16 vCPUs (AMD EPYC), summing to 37 min.", "r²SCAN+U relaxation in a fixed cell, 14 runs (spin-polarised): from 76 s (48 atoms, 18 k-points, 6 steps) to 21 min (96 atoms, 6 k-points, cell with vacuum, 14 steps) on 16 vCPUs (AMD EPYC), summing to 1.8 h.", "r²SCAN+U single point, 21 runs (spin-polarised): from 22 s (48 atoms, 24 k-points) to 16 min (144 atoms, 6 k-points, cell with vacuum) on 16 vCPUs (AMD EPYC), summing to 67 min.", "r²SCAN+U single point with band energies, 5 runs (spin-polarised): from 17 s (48 atoms, 8 k-points, bands at 1 k-point) to 18 min (144 atoms, 12 k-points, bands at 17 k-points, cell with vacuum) on 16 vCPUs (AMD EPYC), summing to 42 min.", "HSE06 single point with band energies (48 atoms, 8 k-points, bands at 2 k-points, spin-polarised): 2.4 min on 32 vCPUs (AMD EPYC).", "HSE06 single point, 2 runs (48 atoms, 4 k-points, spin-polarised, cell with vacuum): 3.0 to 3.6 h each on 16 vCPUs (AMD EPYC).", "HSE06 single point (96 atoms, 2 k-points, spin-polarised, cell with vacuum): 6.7 h on 32 vCPUs (AMD EPYC).", "HSE06 single point, with its SCF unconverged, 3 runs (96 atoms, spin-polarised, cell with vacuum): from 15 min (2 k-points) to 65 min (6 k-points) on 32 vCPUs, summing to 2.0 h.", "Together these used 451 vCPU-hours.", "These runs were for 6 cuts of its faces together."]}}